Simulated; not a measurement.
{"formula": "Zr3PdIn4", "space_group": "P4/mmm", "property": "optical response and colour of a metal", "method": {"name": "r²SCAN", "program": "dft", "known_error": "In our tests on 21 metals, its reflectance near 633 nm missed the measured one by 4 percentage points in the median, but by 19 to 28 in copper, TiN and AuAl₂, and in an earlier test by 38 in VN."}, "notes": ["The spectrum is that of independent particles, without local fields or spin–orbit coupling. The free electrons' damping isn't calculated, but taken as 0.1 eV. The transitions between bands are smeared by 0.1 eV, and their lifetimes, which would smooth peaks and dips, are left out.", "A reflectance is a flat surface's at normal incidence, and the colour is that of its mirror reflection in daylight. They and ε are means over polarisations. The film is free-standing and has that mean ε, and the sunlight is AM1.5G. The sphere is far smaller than the wavelength, and a value for a range is a mean over photon energy.", "The lowest plasmon is taken as the first energy at which ε₁ rises through zero with an ε₂ under 2, or under 5 if that zero is sharp. The strongest peak of energy loss can lie far higher. Over 8 eV ε₁ often grazes zero, so the plasmon can be many eV wide, and another zero could have counted. Its energy hasn't been tested against measurement."], "structure": {"cell": {"a": 3.184, "c": 16.431}, "sites": [["Zr", "1a", 0, 0, 0], ["Zr", "2g", 0, 0, 0.2672], ["Pd", "1b", 0, 0, 0.5], ["In", "2h", 0.5, 0.5, 0.1332], ["In", "2h", 0.5, 0.5, 0.397]], "relaxed_in": "r²SCAN", "starting_structure": "a calculated one from the Alexandria database"}, "values": {"unscreened_plasma_energy_of_free_electrons_eV": 4.22, "least_unscreened_plasma_energy_over_polarisations_eV": 3.59, "polarisation_of_plasmon_and_onset": "across c", "lowest_plasmon_eV": 14.1, "interband_onset_eV": null, "reflectance_percent": {"450 nm": 47, "550 nm": 46, "633 nm": 49, "650 nm": 49}, "permittivity_at_633_nm": {"ε1": 1.9, "ε2": 17}, "interband_ε2": {"0.5 eV": 54, "0.75 eV": 41, "1 eV": 30, "1.25 eV": 21, "1.5 eV": 18, "2 eV": 16, "3 eV": 15, "5 eV": 11}, "colour_CIELAB": {"L*": 74, "a*": 1, "b*": 0, "C*": 1}, "sunlight_absorbed_by_an_opaque_piece_percent": 45, "daylight_through_a_10_nm_film_percent": 28, "width_of_hyperbolic_range_eV": 0.0, "absorption_of_a_small_sphere_in_water_um2_per_um3": {"400 to 700 nm": 15, "700 to 1350 nm": 6.8}, "mean_interband_ε2_from_800_to_2500_nm": 32}, "ground_state": {"method": "r²SCAN", "program": "dft", "energy_above_hull_meV_per_atom": 41, "magnetic_order": "none"}, "notes_on_the_results": {"notes": ["The free electrons' plasma energy is 4.22 eV (4.5 across c and 3.6 along c). The plasmon is given for light polarised across c, where the crystal conducts best. That polarisation's ε₁ first rises through zero at 1.56 eV, but with an ε₂ of 17 that is too damped to count as a plasmon. The lowest zero that is sharp, or has little loss, is the plasmon at 14.10 eV.", "For light polarised across c, the ε₂ of the transitions between bands is already over 1 at 0.3 eV, the lowest energy that is looked at, so no onset is given. A clear window, in which it stays under 1 just above the plasmon, is looked for only where the plasmon lies under 5 eV.", "At 633 nm, by axis, ε is 3.5 + 18i across c and −1.1 + 14i along c.", "The absorption of a small sphere of it in water has no strong, clear peak between 0.5 and 5 eV, but rises to 46 μm² per μm³ by 5 eV. The sphere's plasmon needs ε₁ near −3.5 and a small ε₂.", "From 4.56 eV to 5.21 eV, ε₁ is negative for one polarisation and positive for another, and that is the widest of several such stretches. But to count as hyperbolic it has to be larger in size than ε₂ in both, and no such range is 0.05 eV wide. Within that stretch it comes nearest at 5.00 eV, where ε is −3.8 + 11i across c and 1.7 + 9.5i along c."]}, "run_times": {"this_property": ["r²SCAN single point with independent-particle optics (8 atoms, 392 k-points, 123 bands, k·p interpolation between the k-points): 1.7 min on 4 vCPUs (AMD EPYC)."]}}